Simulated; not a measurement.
{"formula": "CaI2", "space_group": "P-3m1", "property": "relaxed structure and ground state", "method": {"name": "r²SCAN", "program": "ABINIT 10.8.3", "in_general": "The crystal is relaxed with density functional theory in ABINIT, a plane-wave PAW code, using r²SCAN, a meta-GGA functional, with spin. DFT starts from a learned potential's guess (PET-MAD or PET-OMat) where that lies near the starting structure, and from the starting structure too where the guess goes far. A few collinear magnetic orders are tried wherever a moment survives, and the relaxation keeps the starting symmetry unless such an order lowers it. All this is at 0 K, for perfectly ordered crystals, without zero-point energy, spin–orbit coupling, a Hubbard U or long-range dispersion forces. ABINIT's PAW files are the JTH set, which was made with PBE.", "caveats": ["Spin–orbit coupling, which is left out, may narrow this gap. In our tests on 207 iodides, pooled over methods from PBE and r²SCAN to hybrids and G₀W₀, it took 0.2 eV off the gap in the median, and up to 0.5."]}, "values": {"volume_Å3_per_atom": 42.65, "density_g_per_cm3": 3.81, "formation_energy_eV_per_atom": -1.873, "band_gap_eV": 4.14, "least_direct_gap_eV": 4.77, "magnetic_order": "none"}, "structure": {"cell": {"a": 4.515, "c": 7.248}, "sites": [["Ca", "1a", 0, 0, 0], ["I", "2d", "1/3", "2/3", 0.2433]], "relaxed_in": "r²SCAN", "starting_structure": "a calculated one from the Materials Project", "before_relaxation": {"space_group": "P-3m1", "cell": {"a": 4.529, "c": 7.21}, "sites": [["Ca", "1a", 0, 0, 0], ["I", "2d", "1/3", "2/3", 0.2443]]}}, "measured": ["Measured at an unlisted temperature: a = 4.480 Å and c = 6.960 Å (Wyckoff, Crystal Structures, volume 1, 1963; COD 9009097). The relaxed volume is 5.8% larger. Only the cell is compared, since that entry's coordinates are uncertain."], "notes_on_the_results": {"notes": ["Relaxed CaI₂: space group P-3m1, 3 atoms in the primitive cell, 42.65 Å³ per atom, 3.81 g/cm³", "Neighbours: Ca has 6 I at 3.15 Å [CaI₆ octahedron]. I has 3 Ca at 3.15 Å.", "The strongest bonds, judged by their lengths, form layers, and the shortest contact between those is I–I at 4.54 Å.", "Formation energy: −1.873 eV per atom, from fcc Ca (space group Fm-3m) and solid I₂ (space group Cmce).", "Magnetism: no moments survive from a start with parallel spins.", "Band gap (r²SCAN): 4.14 eV, indirect, from Γ to M. The least direct gap is 4.77 eV, at a point near k = (0, 0.33, 0.17). Spin–orbit coupling, which is left out, may narrow this gap. In our tests on 207 iodides, pooled over methods from PBE and r²SCAN to hybrids and G₀W₀, it took 0.2 eV off the gap in the median, and up to 0.5. Here k is in the reciprocal axes of the conventional cell."]}, "run_times": {"this_calculation": ["ABINIT, r²SCAN single point (3 atoms, 48 k-points, spin-polarised, light settings): 43 s on 16 vCPUs (AMD EPYC).", "The learned potential PET-OMat, finite-difference Hessian to precondition DFT's relaxation, 2 runs (3 atoms): 11 to 12 s each on 4 vCPUs.", "ABINIT, r²SCAN relaxation, 2 runs (3 atoms, 3 steps): 2.1 min (48 k-points) and 2.6 min (196 k-points) on 16 vCPUs (AMD EPYC).", "ABINIT, r²SCAN single point with band energies (3 atoms, 100 k-points, bands at 102 k-points): 68 s on 16 vCPUs (AMD EPYC).", "Together these used 1.8 vCPU-hours."]}}